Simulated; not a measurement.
{"formula": "LaRu3Ga2", "space_group": "P6/mmm", "property": "relaxed structure and formation energy", "method": {"name": "r²SCAN", "program": "dft", "known_error": "On alloys and other crystals with few anions or none in our tests, it missed measured formation enthalpies by 0.05 eV per atom and volumes by 1.5% on average. Its competing phases and elements may have used any of our builds. Put on one zero, their energies agreed within 0.13 meV per atom in nine of ten, but about one magnetic run in fifty ended in another state."}, "notes": ["A learned potential took the relaxation's first steps, and DFT finished it. No distortion of lower symmetry was looked for, except any that an order of spins or orbitals brings, so the crystal may be unstable against one.", "The hull is built from a list of measured and predicted phases of these elements, in the same method. Most of those were relaxed by a learned potential and then loosely by DFT, which in a few left the potential's cell as it was.", "In our tests the cohesive energies of 22 transition metals missed by 0.4 eV per atom on average, and a compound carries its elements' errors in proportion.", "The states at the Fermi level are averaged over about 0.1 eV.", "The formation energy is relative to double hcp La, hcp Ru and α-Ga.", "Our list of phases has no other structure of this formula, so none was compared.", "The calculation leaves out spin–orbit coupling, which is strong on Ru, and can change or remove the moments, and with them the order and any gap.", "r²SCAN can give a metal moments that are too large, or that the real one lacks, and can choose the wrong order."], "structure": {"cell": {"a": 5.509, "c": 4.028}, "sites": [["La", "1a", 0, 0, 0], ["Ru", "3g", 0.5, 0, 0.5], ["Ga", "2c", "1/3", "2/3", 0]], "relaxed_in": "r²SCAN", "before_relaxation": {"source": "a calculated one from the Alexandria database", "space_group": "P6/mmm", "cell": {"a": 5.564, "c": 4.01}, "sites": [["La", "1a", 0, 0, 0], ["Ru", "3g", 0.5, 0, 0.5], ["Ga", "2c", "1/3", "2/3", 0]]}}, "values": {"formation_energy_eV_per_atom": -0.369, "energy_above_hull_meV_per_atom": 59, "cohesive_energy_eV_per_atom": 5.12, "band_gap_eV": 0.0, "states_at_fermi_level_per_eV_per_atom": 0.7, "unenhanced_sommerfeld_coefficient_mJ_per_K2_per_mol_of_atoms": 1.66, "density_g_per_cm3": 9.12, "volume_Å3_per_atom": 17.64, "magnetic_order": "ferromagnetic", "kind_of_order_is_decided_in_this_method": true, "net_moment_μB_per_formula_unit": 2.34, "dimensions_of_bonding": 3, "is_polar": false, "nearest_neighbours_Å": {"Ru–Ga": 2.57, "La–Ga": 3.18}, "neighbours": {"La": "6 Ga at 3.18 Å, 12 Ru at 3.41 Å and 2 La at 4.03 Å", "Ru": "4 Ga at 2.57 Å, 4 Ru at 2.75 Å and 4 La at 3.41 Å [icosahedron]", "Ga": "6 Ru at 2.57 Å, 3 Ga at 3.18 Å and 3 La at 3.18 Å"}, "lowest_mixture_of_other_formulas": [{"formula": "LaRuGa2", "space_group": "Pnma", "share_of_atoms": 0.667, "formation_energy_eV_per_atom": -0.643, "structure_is_from": "OQMD"}, {"formula": "Ru", "share_of_atoms": 0.333}], "energy_above_that_mixture_meV_per_atom": 59}, "run_times": {"relaxation_and_ground_state": ["The learned potential PET-MAD, first guess at the structure, which DFT may not use (6 atoms): 17 s on 4 vCPUs (AMD EPYC).", "r²SCAN single point, 7 runs: from 6 s (6 atoms, 490 k-points, light settings) to 23 s (6 atoms, 490 k-points, spin-polarised, light settings) on 4 vCPUs (AMD EPYC), summing to 91 s.", "r²SCAN single point, 7 runs (12 atoms, spin-polarised): from 11 s (245 k-points, light settings) to 16 s (240 k-points, light settings) on 16 vCPUs (AMD EPYC), summing to 87 s.", "r²SCAN relaxation, 6 runs (spin-polarised): from 10 s (6 atoms, 490 k-points, 6 steps) to 19 s (12 atoms, 486 k-points, 5 steps) on 16 vCPUs (AMD EPYC), summing to 80 s.", "r²SCAN relaxation (12 atoms, 192 k-points, spin-polarised, 6 steps): 1.7 min on 16 vCPUs (AMD EPYC).", "r²SCAN single point with band energies (6 atoms, 972 k-points, bands at 171 k-points, spin-polarised): 13 s on 16 vCPUs (AMD EPYC).", "Together these used 82 vCPU-minutes."]}}